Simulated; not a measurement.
{"formula": "Ca2NiAl4Ge2", "space_group": "I4/mmm", "property": "relaxed structure and formation energy", "method": {"name": "r²SCAN", "program": "dft", "known_error": "On alloys and other crystals with few anions or none in our tests, it missed measured formation enthalpies by 0.05 eV per atom and volumes by 1.5% on average. Its competing phases and elements may have used one too. Put on one zero, their energies agreed within 0.13 meV per atom in nine of ten, but about one magnetic run in fifty ended in another state."}, "notes": ["A learned potential took the relaxation's first steps, and DFT finished it. No distortion of lower symmetry was looked for, except any that an order of spins or orbitals brings, so the crystal may be unstable against one.", "The hull is built from a list of measured and predicted phases of these elements, in the same method. Most of those were relaxed by a learned potential and then loosely by DFT, which in a few left the potential's cell as it was.", "In our tests the cohesive energies of 22 transition metals missed by 0.4 eV per atom on average, and a compound carries its elements' errors in proportion.", "The states at the Fermi level are averaged over about 0.1 eV.", "The formation energy is relative to fcc Ca, ferromagnetic fcc Ni, fcc Al and diamond Ge.", "Our list of phases has no other structure of this formula, so none was compared."], "structure": {"cell": {"a": 4.144, "c": 19.832}, "sites": [["Ca", "4e", 0, 0, 0.1865], ["Ni", "2a", 0, 0, 0], ["Al", "8g", 0, 0.5, 0.0657], ["Ge", "4e", 0, 0, 0.3467]], "relaxed_in": "r²SCAN", "before_relaxation": {"source": "a calculated one, made by putting other elements into a structure from the Materials Project or the Crystallography Open Database and relaxing it with the learned potential PET-OMat", "space_group": "I4/mmm", "cell": {"a": 4.168, "c": 19.975}, "sites": [["Ca", "4e", 0, 0, 0.1868], ["Ni", "2a", 0, 0, 0], ["Al", "8g", 0, 0.5, 0.0661], ["Ge", "4e", 0, 0, 0.3462]]}}, "values": {"formation_energy_eV_per_atom": -0.594, "energy_above_hull_meV_per_atom": 0, "cohesive_energy_eV_per_atom": 4.03, "band_gap_eV": 0.0, "states_at_fermi_level_per_eV_per_atom": 0.3, "unenhanced_sommerfeld_coefficient_mJ_per_K2_per_mol_of_atoms": 0.7, "density_g_per_cm3": 3.82, "volume_Å3_per_atom": 18.92, "magnetic_order": "none", "dimensions_of_bonding": 3, "is_polar": false, "nearest_neighbours_Å": {"Ni–Al": 2.45, "Al–Ge": 2.7, "Ca–Ge": 3.0}, "neighbours": {"Ca": "5 Ge (4 at 3.00 and 1 at 3.18 Å), 4 Al at 3.17 Å, 1 Ni at 3.70 Å and 4 Ca at 3.86 Å", "Ni": "8 Al at 2.45 Å [cube]", "Al": "2 Ni at 2.45 Å, 5 Al (1 at 2.61 and 4 at 2.93 Å), 2 Ge at 2.70 Å and 2 Ca at 3.17 Å", "Ge": "4 Al at 2.70 Å and 5 Ca (4 at 3.00 and 1 at 3.18 Å)"}, "lowest_mixture_of_other_formulas": [{"formula": "Ca3Al2Ge3", "space_group": "Pnma", "share_of_atoms": 0.471, "formation_energy_eV_per_atom": -0.628, "structure_is_from": "the Materials Project"}, {"formula": "CaNi2Al8", "space_group": "Pbam", "share_of_atoms": 0.252, "formation_energy_eV_per_atom": -0.405, "structure_is_from": "the Materials Project"}, {"formula": "Ni2Al3", "space_group": "P-3m1", "share_of_atoms": 0.163, "formation_energy_eV_per_atom": -0.64, "structure_is_from": "the Materials Project"}, {"formula": "CaAl2Ge2", "space_group": "P-3m1", "share_of_atoms": 0.114, "formation_energy_eV_per_atom": -0.481, "structure_is_from": "the Materials Project"}], "energy_above_that_mixture_meV_per_atom": -37}, "notes_on_the_results": {"notes": ["The relaxed crystal is itself among the listed phases, one built by analogy with a form of Tb₂NiAl₄Ge₂.", "No moments survive from a start with parallel spins.", "It has no gap, as the valence and conduction bands overlap, by at least 0.34 eV."]}, "run_times": {"relaxation_and_ground_state": ["The learned potential PET-OMat, first guess at the structure, which DFT may not use (9 atoms): 9 s on 4 vCPUs (AMD EPYC).", "r²SCAN single point, 4 runs (9 atoms): from 9 s (243 k-points, spin-polarised, light settings) to 19 s (576 k-points) on 4 vCPUs (Intel Xeon), summing to 52 s.", "r²SCAN relaxation (9 atoms, 243 k-points, 5 steps): 15 s on 4 vCPUs (Intel Xeon 6975P-C).", "r²SCAN single point with band energies, 4 runs (9 atoms, 256 k-points): from 12 s (bands at 45 k-points) to 65 s (bands at 462 k-points) on 4 vCPUs (Intel Xeon), summing to 1.8 min.", "Together these used 12 vCPU-minutes."]}}